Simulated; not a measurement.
{"material": "amorphous Si₅₅H₂₉N₁₆ at 1.936 g/cm³", "family": "covalent amorphous films", "design": {"base": "Si", "second": "N", "second_percent": 16, "third": "H", "third_percent": 29, "fourth": null, "fourth_percent": 0, "packing": 83}, "nominal_atomic_percent": {"H": 29.0, "N": 16.0, "Si": 55.0}, "method": "One cell of this glass, which learned potentials quenched from the melt and DFT then relaxed. One cell's values scatter about the glass's. Springs hindered gas molecules from forming while it was hot, and where there is Si they also hinder any O from bonding to C or H. The density is an input. So fast a quench leaves far more dangling bonds than a real film has, and the composition may really crystallise or unmix. VASP then calculated the cells in r²SCAN+rVV10 at one k-point, without spin. A cell counts as relaxed if no force is over 0.15 eV/Å. A learned potential proposes how the ions follow a strain or a field, and directions in which it slides are pinned. That can leave one cell's modulus a fifth too high. The moduli are Voigt's averages, an upper bound. Neighbours are counted within 0.4 Å of the sum of their covalent radii but not across four-membered rings, and their means are over the atoms other than hydrogen. The mean bond length averages each kind of bond's median, and leaves out bonds to hydrogen. The formation energy is from the elements' crystals and molecules, whose runs had their own cutoff and k-meshes, with no correction. The electrons' responses are plain r²SCAN's. The spectrum is of independent electrons on a finer mesh, with the empty bands raised by HSE06's shift. The index is at 633 nm, from ε∞ in a finite field, with that spectrum's dispersion. A defect's absorption can pull a cell's index below √ε∞.", "check_against_measurements": {"summary": "Against measurements on deposited films, at their measured densities, this method's mean error, and its root-mean-square error in a change, were: Young's modulus 15% high and 31% (9 cases, and 4 with no value); index 31% high and 76% (10 cases, and 7 with no value); dielectric constant κ 4% low and 23% (13 cases, and 1 with no value). Over amorphous materials of all sorts, they were 1% high and 2% for 50 bond lengths, and 1% high and 13% for 53 coordination numbers. The index did no better than predicting no change. No formation energy or thermal conductivity was compared.", "properties": {"Young's modulus": {"bar": "missed, with an error in a change of 31%, against a bar of 22% and 143% for predicting no change", "least_change_taken_as_resolved": "37%"}, "dielectric constant κ": {"bar": "missed, with an error in a change of 23%, against a bar of 15% and 40% for predicting no change", "least_change_taken_as_resolved": "27%"}, "mean bond length": {"bar": "missed, with an error in a change of 2.7% among films, against a bar of 2% and 22% for predicting no change", "least_change_taken_as_resolved": "4%"}, "mean coordination number": {"bar": "missed, with an error in a change of 13% (15% among films), against a bar of 10% and 69% for predicting no change", "least_change_taken_as_resolved": "17%"}}, "failed": {"refractive index": "an error in a change of 76%, against a bar of 3.5% and 18% for predicting no change"}}, "atoms_in_the_cell": {"H": 36, "N": 20, "Si": 68}, "density_g_per_cm3": 1.936, "youngs_modulus_gpa": 77.425, "mean_coordination": 3.727, "mean_bond_length_angstrom": 2.116, "formation_energy_ev_per_atom": -0.192, "pressure_gpa": -1.074, "bulk_modulus_gpa": 45.925, "shear_modulus_gpa": 31.757, "failures": [], "structure_from_the_learned_potential": {"cubic_cell_side_angstrom": 12.406, "positions_angstrom": {"H": [[10.311, 0.421, 2.049], [11.898, 7.685, 8.152], [0.916, 0.944, 4.709], [12.371, 2.771, 1.956], [8.015, 6.765, 4.722], [0.866, 0.734, 1.011], [10.114, 2.779, 2.347], [9.886, 8.285, 0.418], [9.703, 4.631, 11.003], [10.4, 6.919, 10.923], [0.079, 6.855, 4.707], [12.045, 7.133, 2.475], [6.926, 9.395, 7.675], [6.704, 7.588, 7.157], [11.631, 2.19, 12.238], [10.314, 7.02, 3.324], [9.104, 10.621, 5.345], [7.553, 4.06, 0.653], [0.466, 6.345, 11.772], [0.188, 11.756, 11.603], [5.76, 7.823, 12.367], [6.546, 7.477, 10.574], [9.153, 2.629, 7.051], [5.089, 8.132, 4.951], [5.291, 4.037, 12.259], [11.805, 9.187, 6.597], [9.116, 11.241, 10.369], [8.731, 10.916, 0.435], [0.298, 11.111, 3.272], [0.221, 8.129, 10.396], [12.04, 10.24, 0.522], [3.276, 4.316, 7.16], [10.922, 2.613, 5.063], [4.551, 10.731, 5.109], [9.117, 6.482, 8.267], [6.962, 10.316, 3.639]], "N": [[3.553, 6.473, 0.461], [6.411, 4.748, 4.19], [1.607, 3.368, 3.812], [9.102, 4.423, 5.187], [10.814, 5.875, 0.9], [8.651, 5.379, 2.569], [2.195, 7.315, 2.784], [8.188, 6.373, 12.264], [4.643, 8.507, 2.107], [5.074, 5.664, 6.534], [6.046, 5.908, 1.687], [6.666, 3.217, 6.538], [4.174, 7.732, 4.765], [4.191, 3.456, 5.02], [12.027, 4.668, 6.131], [3.704, 5.02, 2.858], [2.595, 9.933, 3.513], [1.12, 5.066, 1.557], [2.37, 5.638, 5.303], [11.382, 4.659, 3.425]], "Si": [[8.239, 1.19, 4.407], [4.689, 10.156, 1.443], [11.495, 12.35, 6.64], [3.425, 8.379, 3.36], [8.027, 5.388, 4.183], [4.305, 10.973, 6.556], [0.68, 8.137, 2.548], [3.101, 6.753, 11.175], [12.36, 3.259, 11.491], [2.173, 1.466, 7.91], [4.544, 7.605, 9.442], [5.462, 4.375, 10.816], [5.044, 7.185, 1.058], [6.133, 10.624, 7.958], [2.33, 10.312, 9.673], [6.045, 2.223, 10.002], [5.593, 4.259, 5.647], [10.844, 4.09, 4.994], [0.703, 6.022, 5.76], [9.304, 3.761, 9.855], [3.776, 1.814, 0.636], [1.516, 8.542, 11.009], [8.197, 1.928, 10.816], [7.63, 5.435, 1.183], [9.837, 6.906, 12.283], [5.533, 10.931, 11.782], [4.092, 1.697, 4.866], [0.766, 12.032, 10.261], [0.299, 10.334, 6.279], [2.128, 0.617, 1.789], [9.344, 1.52, 2.342], [10.343, 5.757, 2.559], [8.075, 5.536, 8.774], [8.304, 3.008, 5.882], [6.026, 6.43, 7.805], [3.66, 6.607, 5.985], [7.697, 1.567, 0.675], [6.217, 1.871, 7.644], [3.148, 4.605, 10.25], [0.881, 9.947, 4.016], [5.413, 4.667, 2.72], [0.645, 6.764, 7.967], [2.28, 2.929, 11.572], [7.202, 6.156, 10.817], [2.37, 3.757, 8.159], [0.921, 9.503, 0.674], [7.723, 12.395, 7.75], [11.449, 2.981, 9.287], [9.201, 12.01, 5.9], [5.742, 2.429, 1.823], [2.616, 5.935, 1.831], [5.984, 0.95, 3.64], [2.926, 4.371, 4.281], [2.783, 7.678, 7.858], [12.345, 5.299, 0.266], [0.146, 4.474, 7.831], [1.956, 1.625, 3.871], [7.436, 11.638, 0.617], [11.417, 0.571, 8.888], [2.531, 1.082, 10.158], [9.168, 0.137, 9.633], [6.315, 11.261, 2.679], [0.415, 3.949, 2.709], [2.342, 9.928, 7.383], [4.801, 9.956, 9.807], [2.543, 10.745, 1.922], [4.602, 0.653, 11.17], [4.175, 0.856, 6.977]]}}, "structure_relaxed_by_dft": {"cubic_cell_side_angstrom": 12.406, "positions_angstrom": {"H": [[10.367, 0.613, 1.98], [11.922, 7.728, 8.168], [0.968, 0.901, 4.695], [12.325, 2.759, 1.948], [7.937, 6.799, 4.744], [0.793, 0.744, 1.023], [9.999, 2.974, 2.232], [9.83, 8.303, 0.42], [9.615, 4.551, 11.092], [10.382, 6.919, 10.905], [0.07, 6.861, 4.704], [12.005, 7.175, 2.578], [7.069, 9.371, 7.696], [6.711, 7.539, 7.174], [11.578, 2.217, 12.243], [10.32, 7.043, 3.361], [9.67, 10.873, 5.504], [7.566, 4.046, 0.673], [0.476, 6.363, 11.78], [0.319, 11.672, 11.763], [5.732, 7.798, 12.32], [6.524, 7.475, 10.559], [9.136, 2.661, 7.05], [5.088, 8.088, 4.94], [5.265, 4.029, 12.236], [11.789, 9.434, 6.739], [8.99, 11.181, 10.351], [8.779, 11.006, 0.424], [0.269, 11.111, 3.29], [0.238, 8.163, 10.392], [12.0, 10.149, 0.508], [3.23, 4.201, 7.126], [10.853, 2.623, 5.027], [4.607, 10.689, 5.082], [9.119, 6.417, 8.212], [6.968, 10.297, 3.619]], "N": [[3.527, 6.44, 0.446], [6.386, 4.731, 4.169], [1.586, 3.335, 3.802], [9.062, 4.46, 5.18], [10.8, 5.911, 0.903], [8.631, 5.447, 2.571], [2.188, 7.3, 2.789], [8.172, 6.349, 12.235], [4.627, 8.495, 2.08], [5.049, 5.63, 6.529], [6.025, 5.89, 1.665], [6.638, 3.192, 6.514], [4.158, 7.71, 4.765], [4.169, 3.424, 5.011], [11.979, 4.677, 6.128], [3.679, 4.994, 2.852], [2.591, 9.932, 3.501], [1.085, 5.065, 1.567], [2.343, 5.609, 5.303], [11.363, 4.671, 3.427]], "Si": [[8.303, 1.258, 4.354], [4.67, 10.152, 1.418], [11.998, 0.146, 6.937], [3.422, 8.369, 3.352], [7.982, 5.43, 4.18], [4.394, 10.894, 6.541], [0.68, 8.133, 2.568], [3.091, 6.73, 11.152], [12.335, 3.283, 11.515], [2.079, 1.384, 7.856], [4.564, 7.577, 9.444], [5.441, 4.353, 10.787], [5.026, 7.167, 1.034], [6.253, 10.596, 7.922], [2.385, 10.297, 9.683], [6.001, 2.197, 9.976], [5.571, 4.237, 5.626], [10.803, 4.108, 4.987], [0.681, 6.015, 5.749], [9.256, 3.744, 9.887], [3.744, 1.775, 0.604], [1.549, 8.528, 11.006], [8.141, 1.904, 10.804], [7.621, 5.432, 1.175], [9.81, 6.925, 12.273], [5.563, 10.911, 11.767], [4.12, 1.66, 4.825], [0.788, 11.962, 10.39], [0.441, 10.394, 6.315], [2.08, 0.586, 1.751], [9.337, 1.654, 2.268], [10.334, 5.792, 2.565], [8.072, 5.494, 8.749], [8.287, 3.032, 5.871], [6.017, 6.378, 7.803], [3.636, 6.582, 5.987], [7.649, 1.577, 0.654], [6.181, 1.843, 7.619], [3.128, 4.577, 10.197], [0.881, 9.956, 4.025], [5.387, 4.64, 2.695], [0.626, 6.762, 7.967], [2.255, 2.926, 11.558], [7.189, 6.156, 10.783], [2.283, 3.713, 8.125], [0.901, 9.456, 0.675], [7.811, 0.031, 7.682], [11.416, 3.006, 9.334], [9.5, 12.303, 5.92], [5.707, 2.419, 1.791], [2.591, 5.917, 1.83], [6.021, 0.935, 3.614], [2.904, 4.345, 4.274], [2.783, 7.616, 7.88], [12.323, 5.325, 0.267], [0.082, 4.482, 7.834], [1.969, 1.6, 3.829], [7.448, 11.648, 0.622], [11.4, 0.559, 9.144], [2.465, 1.064, 10.169], [9.123, 0.095, 9.668], [6.316, 11.239, 2.658], [0.383, 3.933, 2.708], [2.439, 9.866, 7.402], [4.869, 9.945, 9.779], [2.523, 10.724, 1.886], [4.564, 0.617, 11.126], [4.135, 0.779, 6.933]]}}, "run_times": ["melt and quenches on learned NEPs in LAMMPS, and an anneal on PET-MAD-S 1.6, 6 runs (124 to 125 atoms): 5,437 to 7,104 s each on 4 vCPUs (AMD EPYC).", "r²SCAN+rVV10 relaxation in VASP, 6 runs (124 to 125 atoms): 356 to 2,829 s each on 16 vCPUs (AMD EPYC, Intel Xeon).", "r²SCAN response to a field in VASP, 4 runs (124 to 125 atoms): 1,520 to 2,494 s each on 16 vCPUs (AMD EPYC, Intel Xeon).", "r²SCAN+rVV10 force constants in VASP, 4 runs (124 to 125 atoms): 597 to 1,259 s each on 16 vCPUs (AMD EPYC, Intel Xeon).", "r²SCAN+rVV10 elastic constants in VASP, 6 runs (124 to 125 atoms): 1,309 to 1,789 s each on 16 vCPUs (AMD EPYC, Intel Xeon).", "HSE06 levels in VASP, 4 runs (124 to 125 atoms): 104 to 150 s each on 16 vCPUs (AMD EPYC, Intel Xeon).", "r²SCAN optical spectrum in VASP, 4 runs (124 to 125 atoms): 506 to 865 s each on 16 vCPUs (AMD EPYC, Intel Xeon).", "r²SCAN response to a field in VASP (again, by damped steps, as the Born charges had missed their sum rule) (125 atoms): 5,802 s on 16 vCPUs (AMD EPYC)."]}